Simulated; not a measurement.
{"formula": "RbSr2IO6", "space_group": "P2_1/c", "property": "electric field gradients and quadrupole couplings", "method": {"name": "r²SCAN", "program": "dft", "known_error": "In our tests on 74 crystals, 83 quadrupole couplings of various elements lay typically 10% from the measured ones, and within 25% four times in five, though small ones can be far off."}, "notes": ["The gradients are for atoms at rest. Vzz is the tensor's principal value of largest size. A coupling is the size of eQVzz/h, for the isotope's tabulated quadrupole moment Q (Stone, IAEA, INDC(NDS)-0833, 2021). A site's number counts its element's sites in the structure's order.", "Spin–orbit coupling is left out, which can move the gradients at and beside I. In our tests it moved some heavy elements' by next to nothing, and Bi's in Bi₂Se₃ by over half.", "The remaining notes are on the crystal's structure and ground state.", "The gap in r²SCAN is typically 20 to 30% too narrow, by our tests."], "caution": "Some of these results are doubtful; see the notes after them.", "structure": {"cell": {"a": 5.897, "b": 6.406, "c": 10.314, "beta": 123.47}, "sites": [["Rb", "2a", 0, 0, 0], ["Sr", "4e", 0.218, 0.0302, 0.729], ["I", "2d", 0.5, 0, 0.5], ["O", "4e", 0.211, 0.1529, 0.4805], ["O", "4e", 0.2487, 0.7164, 0.8812], ["O", "4e", 0.4385, 0.1223, 0.3163]], "relaxed_in": "r²SCAN", "starting_structure": "a guess, made by putting other elements into another crystal's structure, and relaxing or resizing it with learned potentials"}, "values": {"sites": {"Rb": {"Vzz_1e21_V_per_m2": -8.96, "asymmetry": 0.32, "isotope": "87Rb", "quadrupole_coupling_size_MHz": 28.9, "highest_NQR_line_MHz": 14.7}, "Sr": {"Vzz_1e21_V_per_m2": 6.52, "asymmetry": 0.85, "isotope": "87Sr", "quadrupole_coupling_size_MHz": 48.1, "highest_NQR_line_MHz": 7.52}, "I": {"Vzz_1e21_V_per_m2": -1.4, "asymmetry": 0.85, "Vzz_axis": "at 15° to its shortest bond (to O)", "isotope": "127I", "quadrupole_coupling_size_MHz": 23.4, "highest_NQR_line_MHz": 6.33}, "O1": {"Vzz_1e21_V_per_m2": 13.6, "asymmetry": 0.1, "isotope": "17O", "quadrupole_coupling_size_MHz": 8.41, "highest_NQR_line_MHz": 2.52}, "O2": {"Vzz_1e21_V_per_m2": 14.1, "asymmetry": 0.09, "isotope": "17O", "quadrupole_coupling_size_MHz": 8.7, "highest_NQR_line_MHz": 2.61}, "O3": {"Vzz_1e21_V_per_m2": 14.0, "asymmetry": 0.03, "isotope": "17O", "quadrupole_coupling_size_MHz": 8.67, "highest_NQR_line_MHz": 2.6}}}, "ground_state": {"method": "r²SCAN", "program": "dft", "energy_above_hull_meV_per_atom": 0, "magnetic_order": "none"}, "notes_on_the_results": {"notes": ["By Löwdin's projections, I's p orbital along the axis of Vzz holds 0.82 electrons, and the two across it 0.83 each on average. These counts move charge from anions to cations, so they compare only between sites with like neighbours, and to about 0.03 electron. In our tests an imbalance of under 0.2 electron followed the gradient poorly.", "Where the asymmetry is near 1, Vzz's sign and axis say little."]}, "run_times": {"this_property": ["r²SCAN single point with electric field gradients (20 atoms, 120 k-points): 11 s on 16 vCPUs (Intel Xeon).", "r²SCAN single point (20 atoms, 120 k-points): 17 s on 16 vCPUs (Intel Xeon).", "Together these used 7.5 vCPU-minutes."]}}